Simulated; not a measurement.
{"formula": "NaInO2", "space_group": "R-3m", "property": "relaxed structure and ground state", "method": {"name": "PBE0", "program": "dft", "in_general": "The crystal is relaxed with density functional theory in a plane-wave PAW code, using PBE0, a hybrid functional with a quarter of exact exchange, with spin. DFT starts from a learned potential's guess (PET-MAD or PET-OMat) where that lies near the starting structure, and from the starting structure too where the guess goes far. A few collinear magnetic orders are tried wherever a moment survives, and the relaxation keeps the starting symmetry unless such an order lowers it. All this is at 0 K, for perfectly ordered crystals, without zero-point energy, spin–orbit coupling, a Hubbard U or long-range dispersion forces. Here r²SCAN relaxes each crystal first and searches its magnetic orders. PBE0 then relaxes it again on a coarser k-mesh, and its energy is corrected to the usual mesh by the change that r²SCAN shows between the two. In HSE06, where we tested it, that leaves an error of about 2 meV per atom in an insulator, and up to 20 in a metal. Where both functionals give a crystal no moments and a gap of over 0.15 eV, and r²SCAN shows that the coarser mesh displaces its structure, that is corrected in the same way.", "caveats": ["Here k is in the reciprocal axes of the conventional cell. PBE0 is meant for wide gaps. In our tests, those that it put under 5 eV were 0.5 eV too wide on average, though ZnO's and AgCl's were a little too narrow."]}, "values": {"volume_Å3_per_atom": 12.39, "density_g_per_cm3": 5.69, "formation_energy_eV_per_atom": -1.696, "band_gap_eV": 4.31, "least_direct_gap_eV": 4.39, "magnetic_order": "none"}, "structure": {"cell": {"a": 3.237, "c": 16.384}, "sites": [["Na", "3a", 0, 0, 0], ["In", "3b", 0, 0, 0.5], ["O", "6c", 0, 0, 0.2372]], "relaxed_in": "PBE0", "starting_structure": "a calculated one from the Materials Project", "before_relaxation": {"space_group": "R-3m", "cell": {"a": 3.246, "c": 16.278}, "sites": [["Na", "3a", 0, 0, 0], ["In", "3b", 0, 0, 0.5], ["O", "6c", 0, 0, 0.2384]]}}, "notes_on_the_results": {"notes": ["Relaxed NaInO₂: space group R-3m, 4 atoms in the primitive cell, 12.39 Å³ per atom, 5.69 g/cm³", "Neighbours: Na has 6 O at 2.44 Å [NaO₆ octahedron, angles 83 to 97°]. In has 6 O at 2.20 Å [InO₆ octahedron, angles 85 to 95°]. O has 3 In at 2.20 Å and 3 Na at 2.44 Å. The shortest Na–Na distance is 3.24 Å, In–In 3.24 Å and Na–In 3.31 Å.", "Formation energy: −1.696 eV per atom, from bcc Na (space group Im-3m), tetragonal In (space group I4/mmm) and O₂ molecules.", "Magnetism: no moments.", "r²SCAN had relaxed the crystal to 12.37 Å³ per atom.", "Band gap (PBE0): 4.31 eV, indirect, from the zone-boundary point k = (0, 0, 1.5) to Γ. The least direct gap is 4.39 eV, at Γ. On this structure r²SCAN's gap is 2.70 eV, and its least direct gap is 2.77 eV. Here k is in the reciprocal axes of the conventional cell. PBE0 is meant for wide gaps. In our tests, those that it put under 5 eV were 0.5 eV too wide on average, though ZnO's and AgCl's were a little too narrow."]}, "run_times": {"this_calculation": ["r²SCAN single point, 4 runs (4 atoms): from 2 s (108 k-points) to 12 s (196 k-points, spin-polarised) on 4 vCPUs (AMD EPYC), summing to 21 s.", "r²SCAN relaxation (4 atoms, 196 k-points, 5 steps): 6 s on 4 vCPUs (Intel Xeon Platinum 8259CL).", "PBE0 relaxation (4 atoms, 108 k-points, 6 steps): 27 s on 16 vCPUs (Intel Xeon).", "r²SCAN single point with band energies, 2 runs (4 atoms, 196 k-points): 3 s (bands at 150 k-points) and 3 s (bands at 19 k-points) on 4 vCPUs (AMD EPYC).", "PBE0 single point with band energies (4 atoms, 196 k-points, bands at 1 k-point): 5 s on 16 vCPUs (AMD EPYC).", "Together these used 11 vCPU-minutes."]}}